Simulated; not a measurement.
{"material": "amorphous Ge₄₀Si₂₃S₃₇", "family": "infrared chalcogenide glasses", "design": {"base": "Ge", "second": "S", "second_percent": 37, "third": "Si", "third_percent": 23, "fourth": null, "fourth_percent": 0}, "nominal_atomic_percent": {"Ge": 40.0, "S": 37.0, "Si": 23.0}, "method": "One cell of this glass, which learned potentials quenched from the melt and DFT then relaxed. One cell's values scatter about the glass's. The melts were cooled under a load, which was chosen to bring six trial glasses near their measured densities. So fast a quench leaves more disorder than a real glass has, and the composition may really crystallise or unmix. VASP then calculated the cells in r²SCAN+rVV10 at one k-point, without spin. A cell counts as relaxed if no force is over 0.15 eV/Å. A learned potential proposes how the ions follow a strain or a field, and directions in which it slides are pinned. That can leave one cell's modulus a fifth too high. The moduli are Voigt's averages, an upper bound. Neighbours are counted within 0.4 Å of the sum of their covalent radii but not across four-membered rings, and their means are over the atoms. The mean bond length averages each kind of bond's median. The formation energy is from the elements' crystals and molecules, whose runs had their own cutoff and k-meshes, with no correction. The electrons' responses are plain r²SCAN's. The spectrum is of independent electrons on a finer mesh, with the empty bands raised by HSE06's shift. Tauc's line is fitted where α is 100,000 to 400,000 per cm. The index is at 1550 nm, from that spectrum alone. The index leaves out the defects' absorption, below the Tauc gap or under 0.25 eV in r²SCAN. A nearly gapless cell's index can be a fifth from the others'.", "check_against_measurements": {"summary": "Against measurements on chalcogenide films and glasses, this method's mean error, and its root-mean-square error in a change, were: density 3% low and 4% (32 cases, and 1 with no value); Young's modulus 14% low and 20% (32 cases); index 7% high and 11% (18 cases); dielectric constant κ 4% high and 24% (8 cases, and 2 with no value); Tauc gap 22% low and 29% (27 cases). Over amorphous materials of all sorts, they were 1% high and 2% for 50 bond lengths, and 1% high and 13% for 53 coordination numbers. Between like materials the Tauc gap did no better than predicting no change. There were too few cases to judge dielectric constant κ. No formation energy or thermal conductivity was compared.", "properties": {"density": {"bar": "met", "least_change_taken_as_resolved": "10%"}, "Young's modulus": {"bar": "missed, with an error in a change of 20%, against a bar of 13% and 44% for predicting no change", "least_change_taken_as_resolved": "22%"}, "refractive index": {"bar": "missed, with an error in a change of 11%, against a bar of 3.5% and 22% for predicting no change", "least_change_taken_as_resolved": "13%"}, "mean bond length": {"bar": "missed, with an error in a change of 2.7% among films, against a bar of 2% and 22% for predicting no change", "least_change_taken_as_resolved": "4%"}, "mean coordination number": {"bar": "missed, with an error in a change of 13% (15% among films), against a bar of 10% and 69% for predicting no change", "least_change_taken_as_resolved": "17%"}}, "failed": {"Tauc gap, between like materials": "an error in a change of 29%, against a bar of 9% and 24% for predicting no change"}}, "atoms_in_the_cell": {"Ge": 40, "S": 37, "Si": 23}, "density_g_per_cm3": 3.366, "youngs_modulus_gpa": 52.012, "mean_coordination": 3.24, "mean_bond_length_angstrom": 2.335, "formation_energy_ev_per_atom": -0.183, "bulk_modulus_gpa": 31.212, "shear_modulus_gpa": 21.277, "failures": [], "structure_from_the_learned_potential": {"cubic_cell_side_angstrom": 13.383, "positions_angstrom": {"Ge": [[6.974, 5.023, 0.106], [8.525, 3.49, 12.338], [8.429, 10.319, 1.399], [7.203, 7.336, 12.531], [5.37, 7.161, 3.777], [7.591, 5.341, 2.484], [6.255, 7.614, 8.015], [13.157, 6.62, 0.186], [9.649, 2.271, 0.815], [1.961, 11.331, 10.379], [2.155, 4.182, 2.871], [10.919, 9.372, 3.508], [0.8, 6.369, 2.438], [3.949, 8.568, 2.059], [10.698, 7.035, 4.041], [1.482, 10.04, 12.459], [4.553, 5.079, 0.632], [3.103, 9.915, 8.714], [4.31, 12.319, 10.894], [8.285, 2.934, 2.737], [13.32, 10.909, 6.545], [3.732, 7.284, 0.027], [3.468, 10.561, 0.678], [8.732, 12.743, 4.347], [1.688, 8.611, 2.94], [1.054, 10.994, 2.571], [11.03, 12.975, 3.394], [12.527, 11.044, 4.121], [10.263, 5.027, 11.441], [12.327, 4.494, 12.794], [10.198, 13.267, 0.933], [10.856, 9.673, 1.07], [0.281, 1.539, 0.047], [8.193, 13.104, 6.689], [12.992, 10.863, 0.533], [8.054, 12.276, 13.364], [9.981, 5.879, 1.989], [4.181, 7.848, 9.498], [5.205, 11.178, 8.822], [1.598, 7.547, 12.256]], "S": [[10.073, 10.708, 10.891], [7.345, 8.348, 1.182], [13.27, 2.926, 11.607], [1.778, 2.001, 8.894], [9.853, 7.914, 7.685], [7.553, 12.925, 10.094], [12.907, 4.129, 5.109], [3.561, 4.541, 10.629], [0.007, 12.913, 7.559], [12.637, 9.849, 8.425], [5.14, 1.173, 8.379], [4.621, 11.593, 3.957], [2.2, 10.123, 6.414], [4.434, 5.024, 2.917], [10.479, 4.794, 9.182], [0.319, 7.283, 6.089], [8.802, 1.723, 7.512], [5.705, 1.64, 4.632], [2.251, 0.685, 12.401], [7.629, 8.917, 5.103], [10.762, 1.051, 10.276], [3.565, 3.932, 7.035], [5.133, 10.487, 12.356], [8.213, 5.483, 6.358], [2.969, 0.763, 2.359], [9.586, 11.542, 7.574], [6.992, 9.787, 9.372], [9.751, 3.019, 4.494], [7.552, 2.722, 10.481], [7.293, 6.207, 9.571], [1.024, 5.597, 8.914], [12.626, 1.133, 3.838], [5.504, 1.678, 0.039], [3.879, 7.235, 5.705], [2.684, 3.694, 0.479], [2.718, 0.58, 5.842], [9.721, 7.255, 11.848]], "Si": [[7.173, 0.889, 3.248], [3.417, 1.631, 0.467], [11.43, 12.44, 10.848], [2.449, 4.018, 8.871], [8.629, 11.216, 9.413], [9.078, 7.363, 5.752], [8.975, 6.043, 8.309], [4.673, 13.274, 5.279], [13.172, 11.737, 9.345], [4.259, 12.456, 2.0], [3.343, 1.838, 7.438], [8.733, 10.327, 3.851], [6.28, 0.02, 1.26], [8.764, 1.229, 9.577], [11.286, 3.868, 1.488], [2.069, 8.226, 5.257], [5.831, 12.841, 7.25], [2.464, 6.396, 10.299], [10.859, 7.434, 0.361], [12.192, 12.925, 13.013], [11.702, 3.046, 3.671], [12.849, 6.18, 4.442], [5.088, 8.364, 11.724]]}}, "structure_relaxed_by_dft": {"cubic_cell_side_angstrom": 13.27, "positions_angstrom": {"Ge": [[6.897, 5.001, 0.097], [8.461, 3.443, 12.313], [8.314, 10.344, 1.369], [7.153, 7.275, 12.377], [5.317, 6.997, 3.494], [7.533, 5.323, 2.482], [6.169, 7.506, 7.933], [13.029, 6.672, 0.184], [9.606, 2.293, 0.929], [1.977, 11.333, 10.229], [2.055, 4.045, 2.807], [10.798, 9.308, 3.48], [0.798, 6.296, 2.411], [3.962, 8.523, 1.903], [10.608, 6.992, 4.096], [1.506, 10.029, 12.303], [4.482, 4.966, 0.563], [3.057, 9.809, 8.582], [4.318, 12.349, 10.764], [8.221, 2.932, 2.842], [13.197, 10.776, 6.478], [3.744, 7.188, 13.19], [3.536, 10.56, 0.556], [8.66, 12.663, 4.309], [1.741, 8.523, 2.916], [1.171, 10.971, 2.626], [10.981, 12.912, 3.376], [12.445, 10.945, 4.071], [10.167, 4.947, 11.343], [12.252, 4.525, 12.663], [10.157, 13.171, 0.967], [10.756, 9.711, 1.06], [0.256, 1.565, 0.019], [8.141, 12.983, 6.656], [12.982, 10.791, 0.591], [8.006, 12.293, 13.213], [9.921, 5.903, 1.999], [4.075, 7.721, 9.347], [5.14, 11.053, 8.744], [1.583, 7.548, 12.107]], "S": [[10.0, 10.599, 10.861], [7.189, 8.377, 1.121], [13.178, 2.946, 11.457], [1.708, 1.884, 8.853], [9.721, 7.777, 7.659], [7.471, 12.757, 9.986], [12.861, 4.14, 5.17], [3.513, 4.453, 10.548], [13.143, 12.819, 7.433], [12.607, 9.715, 8.389], [5.078, 1.129, 8.307], [4.664, 11.46, 3.885], [2.278, 10.082, 6.312], [4.383, 4.867, 2.862], [10.369, 4.68, 9.089], [0.453, 7.259, 6.069], [8.76, 1.7, 7.505], [5.588, 1.654, 4.641], [2.225, 0.621, 12.289], [7.472, 8.835, 5.049], [10.596, 1.07, 10.409], [3.454, 3.833, 6.968], [5.185, 10.424, 12.161], [8.012, 5.404, 6.282], [2.934, 0.769, 2.376], [9.543, 11.388, 7.494], [6.94, 9.643, 9.292], [9.736, 3.054, 4.549], [7.408, 2.637, 10.516], [7.129, 6.009, 9.491], [0.923, 5.463, 8.879], [12.603, 1.157, 3.859], [5.426, 1.745, 0.059], [4.049, 7.139, 5.567], [2.553, 3.669, 0.427], [2.64, 0.443, 5.802], [9.593, 7.214, 11.711]], "Si": [[7.068, 0.91, 3.282], [3.337, 1.624, 0.461], [11.344, 12.333, 10.787], [2.362, 3.902, 8.818], [8.585, 11.064, 9.327], [8.905, 7.287, 5.732], [8.825, 5.901, 8.243], [4.624, 13.122, 5.241], [13.039, 11.667, 9.234], [4.271, 12.394, 1.973], [3.244, 1.74, 7.374], [8.6, 10.24, 3.8], [6.256, 0.097, 1.252], [8.657, 1.205, 9.562], [11.268, 3.897, 1.516], [2.207, 8.154, 5.208], [5.796, 12.689, 7.189], [2.39, 6.28, 10.21], [10.717, 7.468, 0.35], [12.14, 12.822, 12.931], [11.684, 3.063, 3.712], [12.792, 6.161, 4.461], [5.101, 8.315, 11.504]]}}, "run_times": ["melt and quench on a learned NEP in LAMMPS, and an anneal on PET-MAD-S 1.6, 6 runs (100 atoms): 1,095 to 1,325 s each on 4 vCPUs (AMD EPYC).", "r²SCAN+rVV10 relaxation in VASP, 6 runs (100 atoms): 246 to 749 s each on 16 vCPUs (AMD EPYC, Intel Xeon).", "r²SCAN response to a field in VASP, 4 runs (100 atoms): 1,038 to 2,689 s each on 16 vCPUs (AMD EPYC, Intel Xeon).", "r²SCAN+rVV10 force constants in VASP, 4 runs (100 atoms): 375 to 799 s each on 16 vCPUs (AMD EPYC, Intel Xeon).", "r²SCAN+rVV10 elastic constants in VASP, 6 runs (100 atoms): 681 to 1,419 s each on 16 vCPUs (AMD EPYC).", "HSE06 levels in VASP, 4 runs (100 atoms): 96 to 146 s each on 16 vCPUs (AMD EPYC, Intel Xeon).", "r²SCAN optical spectrum in VASP, 4 runs (100 atoms): 305 to 348 s each on 16 vCPUs (Intel Xeon)."]}